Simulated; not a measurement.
{"formula": "KCu2VSe4", "space_group": "Ama2", "property": "refractive index and optical absorption", "method": {"name": "r²SCAN by independent particles, moved to HSE06's gap, without excitons, local fields, phonons or spin–orbit coupling", "program": "dft", "known_error": "In our tests on 54 crystals with direct gaps over 1.2 eV, it missed the refractive index measured below the gap by 3% on average, while Abbe numbers were about a quarter too high, and absorption near the edge was often only half the measured."}, "notes": ["The onsets share the error of HSE06's gap. In our tests on nine compounds of Cu with an early transition metal, HSE06 was usually too wide, by 0.3 eV on average, and in two such oxides of Ag it was within 0.25.", "Coordinates of k are in the reciprocal axes of the conventional cell.", "The remaining notes are on the crystal's structure and ground state.", "r²SCAN puts Cu's and Ag's filled d levels too high, so such a compound's gap is typically 0.6 to 1.1 eV too narrow, and can close."], "caution": "Some of these results are doubtful; see the notes after them.", "structure": {"cell": {"a": 7.625, "b": 18.706, "c": 5.566}, "sites": [["K", "4b", 0.25, 0.1846, 0], ["Cu", "4a", 0, 0, 0.2528], ["Cu", "4b", 0.25, 0.3921, 0.2358], ["V", "4b", 0.25, 0.3921, 0.7364], ["Se", "4b", 0.25, 0.2918, 0.5017], ["Se", "4b", 0.25, 0.4951, 0.4926], ["Se", "8c", -0.0007, 0.1092, 0.4746]], "relaxed_in": "r²SCAN", "starting_structure": "a measured one from the Crystallography Open Database"}, "values": {"refractive_index_at_long_wavelengths": 2.64, "electronic_permittivity": 6.96, "refractive_index_at_589_nm": 3.28, "refractive_index_at_589_nm_by_polarisation": {"along a": 3.24, "along b": 3.28, "along c": 3.33}, "birefringence_at_long_wavelengths": 0.114, "birefringence_at_589_nm": 0.086, "abbe_number": null, "onset_of_direct_absorption_at_1_per_μm_eV": 1.87, "onset_above_band_gap_eV": 0.12, "onset_of_direct_absorption_at_10_per_μm_eV": 2.23, "direct_absorption_at_589_nm_per_μm": 6.0, "efficiency_of_an_ideal_solar_cell_0.5_μm_thick_by_direct_absorption_percent": 23.8}, "ground_state": {"method": "r²SCAN", "program": "dft", "energy_above_hull_meV_per_atom": 0, "magnetic_order": "none"}, "notes_on_the_results": {"notes": ["Every transition is moved up by 0.70 eV, which makes the least direct gap 1.79 eV, as in HSE06. The band gap in HSE06 is 1.75 eV, and without phonons nothing is absorbed between the two.", "The transition across r²SCAN's least direct gap, at the zone-boundary point k = (0, 0.5, 0.5), is forbidden or nearly so: its Kane energy 2|p|²/m is under 0.01 eV. The first transition at that point whose mean Kane energy is 1 eV or more lies 1.31 eV higher.", "The polarisations' onsets lie close together: their spread, from where one reaches 1 per μm to where all do, is 0.06 eV.", "Up to 9 eV, the mean ε₂, smoothed, has peaks of 7.9 at 2.9 eV, 7.1 at 3.8 eV, 5.8 at 5.7 eV and 4.9 at 7.1 eV.", "Light of 589 nm lies above the direct gap, so the index there is the real part of a complex one, which we haven't tested and which can change fast with the wavelength. The mean index rises by 0.0544 from 656 to 486 nm, for an Abbe number of 42.0, which doesn't count, since the crystal absorbs at or near those wavelengths.", "Sunlight (AM1.5G) offers 21.1 mA/cm² above the band gap of 1.75 eV, of which a film 500 nm thick on a mirror, with no reflection at its front, absorbs 17.9. With only the radiative loss of a perfect absorber with that gap, a film's efficiency would be 23.8%."]}, "run_times": {"this_property": ["HSE06 single point with band energies (16 atoms, 48 k-points, bands at 2 k-points): 58 s on 32 vCPUs (AMD EPYC).", "r²SCAN single point with independent-particle optics, 2 runs (16 atoms, 48 k-points): 47 s (1 k-point for the optics, 34 empty bands) and 16 min (83 empty bands) on 4 vCPUs (AMD EPYC).", "Together these used 97 vCPU-minutes."]}}